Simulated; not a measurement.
{"formula": "Ca2SnS4", "space_group": "Cmmm", "property": "band gap", "method": {"name": "HSE06, without phonons or spin–orbit coupling, but for the values that name the coupling", "program": "dft", "known_error": "In our tests on 150 semiconductors to which it gave 1 to 4 eV, HSE06 missed the measured gap by 0.3 eV on average, and was up to about 1 eV too narrow in ionic ones."}, "notes": ["The change that spin–orbit coupling makes to the gap is from HSE06 made self-consistent with it."], "caution": "The crystal's structure or ground state is in some doubt; see the notes after the results.", "structure": {"cell": {"a": 8.091, "b": 11.235, "c": 3.836}, "sites": [["Ca", "4e", 0.25, 0.25, 0], ["Sn", "2c", 0.5, 0, 0.5], ["S", "4g", 0.2807, 0, 0], ["S", "4j", 0, 0.2699, 0.5]], "relaxed_in": "r²SCAN+rVV10", "starting_structure": "a calculated one from the Materials Project"}, "values": {"band_gap_eV": 2.06, "gap_type": "direct", "valence_top_at": "Γ", "conduction_bottom_at": "Γ", "least_direct_gap_eV": 2.06, "band_gap_with_spin_orbit_eV": 2.06, "least_direct_gap_with_spin_orbit_eV": 2.06}, "measured": ["Measured on Ca2SnS4 (orthorhombic): band gap 2.32 eV."], "ground_state": {"method": "r²SCAN+rVV10", "program": "dft", "energy_above_hull_meV_per_atom": 31, "band_gap_eV": 1.44, "band_gap_with_spin_orbit_eV": 1.44, "magnetic_order": "none"}, "notes_on_the_results": {"notes": ["The remaining notes are on the crystal's structure and ground state.", "Another structure of this formula, one from the Materials Project in space group Pbam, lies 13 meV per atom below the crystal.", "Another structure of this formula, one from the Materials Project in space group Pnma, lies 9 meV per atom below the crystal."]}, "run_times": {"this_property": ["HSE06 single point with band energies (7 atoms, 105 k-points, bands at 6 k-points): 24 s on 16 vCPUs (AMD EPYC).", "HSE06 single point (7 atoms, 24 k-points): 6 s on 16 vCPUs (AMD EPYC).", "HSE06+SOC single point (7 atoms, 24 k-points): 17 s on 16 vCPUs (AMD EPYC).", "Together these used 13 vCPU-minutes."]}}